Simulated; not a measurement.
{"formula": "Y4Pd12Si", "space_group": "Im-3m", "property": "relaxed structure and formation energy", "method": {"name": "r²SCAN", "program": "dft", "known_error": "On alloys and other crystals with few anions or none in our tests, it missed measured formation enthalpies by 0.05 eV per atom and volumes by 1.5% on average. Its competing phases and elements may have used any of our builds. Put on one zero, their energies agreed within 0.13 meV per atom in nine of ten, but about one magnetic run in fifty ended in another state."}, "notes": ["A learned potential took the relaxation's first steps, and DFT finished it. No distortion of lower symmetry was looked for, except any that an order of spins or orbitals brings, so the crystal may be unstable against one.", "The hull is built from a list of measured and predicted phases of these elements, in the same method. Most of those were relaxed by a learned potential and then loosely by DFT, which in a few left the potential's cell as it was.", "In our tests the cohesive energies of 22 transition metals missed by 0.4 eV per atom on average, and a compound carries its elements' errors in proportion.", "The states at the Fermi level are averaged over about 0.1 eV.", "A label such as Pd1 counts that element's sites, in the structure's order.", "The formation energy is relative to hcp Y (ferromagnetic in r²SCAN, unlike the real metal; the moments lower that metal by about 40 meV per Y atom), fcc Pd (ferromagnetic in r²SCAN, unlike the real metal; the moments lower that metal by about 10 meV per Pd atom) and diamond Si.", "Our list of phases has no other structure of this formula, so none was compared."], "values": {"formation_energy_eV_per_atom": -0.943, "energy_above_hull_meV_per_atom": 0, "cohesive_energy_eV_per_atom": 5.08, "band_gap_eV": 0.0, "states_at_fermi_level_per_eV_per_atom": 0.17, "unenhanced_sommerfeld_coefficient_mJ_per_K2_per_mol_of_atoms": 0.39, "density_g_per_cm3": 9.44, "volume_Å3_per_atom": 17.19, "magnetic_order": "none", "dimensions_of_bonding": 3, "is_polar": false, "nearest_neighbours_Å": {"Pd–Si": 2.32, "Pd–Pd": 2.79, "Y–Pd": 2.96}, "neighbours": {"Y": "12 Pd (6 at 2.96 and 6 at 2.97 Å) [cuboctahedron]", "Pd1": "8 Pd (4 at 2.79 and 4 at 2.96 Å) and 4 Y at 2.96 Å [cuboctahedron]", "Pd2": "1 Si at 2.32 Å, 4 Pd at 2.79 Å and 4 Y at 2.97 Å", "Si": "6 Pd at 2.32 Å [octahedron]"}, "shortest_distances_of_other_pairs_Å": {"Y–Si": 3.62}, "lowest_mixture_of_other_formulas": [{"formula": "Y2Pd6Si", "space_group": "R-3m", "share_of_atoms": 0.529, "formation_energy_eV_per_atom": -0.921, "structure_is_by_analogy": true}, {"formula": "YPd3", "space_group": "Pm-3m", "share_of_atoms": 0.471, "formation_energy_eV_per_atom": -0.883, "structure_is_from": "the Materials Project"}], "energy_above_that_mixture_meV_per_atom": -40}, "structure": {"cell": {"a": 8.36}, "sites": [["Y", "8c", 0.25, 0.25, 0.25], ["Pd", "12d", 0.25, 0, 0.5], ["Pd", "12e", 0.2781, 0, 0], ["Si", "2a", 0, 0, 0]], "relaxed_in": "r²SCAN", "before_relaxation": {"source": "a guess, made by putting other elements into another crystal's structure, and relaxing or resizing it with learned potentials", "space_group": "Im-3m", "cell": {"a": 8.375}, "sites": [["Y", "8c", 0.25, 0.25, 0.25], ["Pd", "12d", 0.25, 0, 0.5], ["Pd", "12e", 0.2803, 0, 0], ["Si", "2a", 0, 0, 0]]}}, "notes_on_the_results": {"notes": ["The relaxed crystal is itself among the listed phases, one built by analogy with a form of Y₄Pd₁₂Ga.", "No lower state came from starting with parallel spins."]}, "run_times": {"relaxation_and_ground_state": ["The learned potential PET-MAD, first guess at the structure, which DFT may not use (17 atoms): 8 s on 4 vCPUs (AMD EPYC).", "r²SCAN single point, 4 runs (17 atoms): from 9 s (5×5×5 k-mesh, light settings) to 17 s (5×5×5 k-mesh, spin-polarised, light settings) on 4 vCPUs (Intel Xeon), summing to 57 s.", "r²SCAN single point (17 atoms, 9×9×9 k-mesh): 11 s on 16 vCPUs (Intel Xeon).", "r²SCAN relaxation (17 atoms, 5×5×5 k-mesh, 6 steps): 9 s on 16 vCPUs (Intel Xeon).", "r²SCAN single point with band energies (17 atoms, 6×6×6 k-mesh, bands at 47 k-points): 38 s on 16 vCPUs (Intel Xeon).", "Together these used 20 vCPU-minutes."]}}